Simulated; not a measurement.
{"formula": "VBO3", "space_group": "R-3c", "property": "the band gap in the modified Becke–Johnson potential, a semilocal stand-in for a hybrid", "method": {"name": "the mBJ potential, starting from the crystal as relaxed in r²SCAN+U (U = 1 eV on V)", "program": "VASP 6.6.1", "run_in": "mBJ", "in_general": "Tran and Blaha's potential (2009) is made for gaps. It is self-consistent on the ground state's structure and magnetic order, without spin–orbit coupling. In our tests against measured gaps, it erred by 0.2 eV without bias for 29 common s–p semiconductors, where r²SCAN was 0.55 too low. mBJ averaged 0.7 too low for wide-gap insulators, 0.4 for empty d shells and 1.3 for copper(I). Open d shells can be far off. VASP gives the potential and its levels, and our own scripts find the band edges.", "caveats": ["The authors of mBJ fitted its two parameters to the measured band gaps of 23 solids, and this crystal may have been among them."]}, "values": {"band_gap_in_mBJ_in_eV": 3.01, "excess_of_the_least_direct_gap_over_the_band_gap_in_mBJ_in_eV": 0.12}, "structure": {"cell": {"a": 4.628, "c": 14.55}, "sites": [["V", "6b", 0, 0, 0], ["B", "6a", 0, 0, 0.25], ["O", "18e", 0.2976, 0, 0.25]], "relaxed_in": "r²SCAN+U (U = 1 eV on V)", "starting_structure": "a measured one from the Crystallography Open Database"}, "notes_on_the_results": {"notes": ["Band gap in mBJ, by VASP, on the structure and in the magnetic order that r²SCAN+U gave: 3.01 eV, from the top of the valence bands at the zone-boundary point k = (0, 0.5, 1) in the majority spin to the bottom of the conduction bands at Γ in the other. The least direct gap within one spin is 3.14 eV, at a point near k = (0.11, 0.11, 0). It has no U, but was started by a run in r²SCAN with one, in the ground state's filling of the d orbitals, and kept that filling. Here k is in the reciprocal axes of the conventional cell.", "The potential's strength c, which follows from the cell's mean of |∇ρ|/ρ, is 1.42. Becke and Johnson's own potential has c = 1.", "Band gap in r²SCAN+U itself, by our DFT code in the ground state: 1.13 eV, indirect, from a point near k = (0, 0.28, 0.75) to Γ.", "Moments within atomic spheres in mBJ: V 1.60 μB (r²SCAN+U has 1.61)."]}, "run_times": {"this_calculation": ["VASP, mBJ ground state and band-edge search, including its r²SCAN+U start (10 atoms, 100 k-points, spin-polarised): 3.2 min on 16 vCPUs (Intel Xeon)."]}}